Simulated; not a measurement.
{"formula": "InSnSe3", "space_group": "P-1", "property": "Bader charges", "method": {"name": "r²SCAN+rVV10, with Bader's analysis of the density", "program": "our DFT code", "known_error": "In our tests on over 100 crystals, our DFT code's and VASP's mean charges of an element differed by 0.01 e in the median, and by about 0.3 e at most, in perchlorates, where our DFT code's match a calculation with all the electrons."}, "notes": ["A Bader charge is not an oxidation state: in a salt it's usually smaller, and in an alloy it also counts how the atoms share the space.", "Our own script averages the atoms' charges, and gives any maximum of the density on a bond between two like atoms of a non-metal or metalloid to those atoms.", "Electrons between the atoms, as in an electride, count as an atom's unless the density has a maximum there.", "The values leave out spin–orbit coupling."], "values": {"mean_charges_e": {"In": 1.14, "Sn": 1.14, "Se": -0.76}, "mean_basin_volumes_Å3": {"In": 18.1, "Sn": 20.1, "Se": 33.1}}, "structure": {"cell": {"a": 6.112, "b": 6.904, "c": 7.627, "alpha": 106.95, "beta": 90.55, "gamma": 115.24}, "sites": [["In", "2i", 0.2579, 0.1628, 0.4046], ["Sn", "2i", 0.4007, 0.174, 0.9069], ["Se", "2i", 0.1736, 0.8483, 0.069], ["Se", "2i", 0.188, 0.8536, 0.5748], ["Se", "2i", 0.5093, 0.4976, 0.2616]], "relaxed_in": "r²SCAN+rVV10", "starting_structure": "a calculated one from the Alexandria database"}, "ground_state": {"method": "r²SCAN+rVV10", "program": "our DFT code", "energy_above_hull_meV_per_atom": 65, "magnetic_order": "none"}, "run_times": {"this_property": ["Our DFT code, r²SCAN+rVV10 single point with Bader charges (10 atoms, 336 k-points): 23 s on 16 vCPUs (AMD EPYC)."]}}